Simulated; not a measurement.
{"step": "Mo((CH3)3CN)2(C2H5)Cl* + H* → Mo((CH3)3CN)2Cl* + C2H6*", "face": "Mo(110)", "about": "Part of a network of reactions for the thermal atomic layer deposition of Mo on itself. The slab was cut from the crystal at rev-vdW-DF2's lattice (a = 3.149 Å), and is 6.7 Å thick, with its lowest 50% of atoms held. In rev-vdW-DF2's tests of this slab with Cl, CO and an adatom, a finer k-mesh than the energies' moved an energy of adsorption by up to 0.03 eV (1.5%), a wider cell (where the site was the same) by 0.02 eV (0.8%), and more held layers by 0.02 eV (0.9%), where the percentages are of those energies' mean size. ", "method": "Plane-wave PAW DFT in our DFT code. rev-vdW-DF2 made the structures and vibrations, from starts that learned potentials proposed, and r²SCAN+rVV10, optB88-vdW and RPBE are single points on those structures. optB88-vdW is close kin to rev-vdW-DF2, so their agreement shows little, and RPBE has no dispersion, so it binds large fragments too weakly. A star marks what is adsorbed. Each fragment is alone in its cell on a clean face, where a film that grows is crowded and rough. Energies are electronic, with no zero-point energy unless they say so. The slab is Mo100, with its lowest 50 atoms held, in a cell of 1.75 nm² by 25 Å, with a dipole correction. Its k-mesh is 2×2 shifted for structures and 3×3 for energies, which are extrapolated from a Gaussian smearing of 0.2 eV. Each energy had a search for lower electronic states. rev-vdW-DF2's also tested for a magnet, and the other methods have spin only where it found one. Wavenumbers are with the slab held still, so by the reduced mass the stretch of a bond to one of its atoms is too low, by up to about half where that atom is much the lighter. Reactants and products are each at their lowest found, and apart, from runs that aren't among those timed here. Atoms count as bonded within 1.22 times the sum of their covalent radii plus 0.1 Å, and hollows of different stacking aren't told apart.", "search": "The learned potential PET-MAD began 18 scans and 40 guesses with the bonds half made, and refined the lowest, which it also tried at 24 other places. Another learned potential climbed from 32 copies of the lowest tops. A second search began from a low pose of Mo((CH3)3CN)2(C2H5)Cl* that DFT had relaxed. DFT tried 2 of the lowest paths, and a lower one may exist. Moves between sites and conformers are taken to be faster than the step. One calculator jumped between all these structures, which is the likely cause of any warning on its trajectory's energy.", "known_errors": ["Against 15 barriers of small molecules on Ru, Rh, Ir and NiAl, derived from measurements (three are those of functionals that match molecular beams, one of them RPBE), the mean absolute error was 0.41 eV (46% of the mean size) in rev-vdW-DF2, 0.50 (55%) in r²SCAN+rVV10, 0.35 (39%) in optB88-vdW and 0.16 (18%) in RPBE. On average rev-vdW-DF2 put the 7 from the gas 0.56 eV (77%) too low, the 5 splittings on the surface 0.29 eV (31%) too low and the 3 recombinations 0.28 eV (22%) too high. In rev-vdW-DF2, 29 differences between them of over 0.2 eV (0.87 on average) were 58% off, and 86% had the right sign. So rev-vdW-DF2 missed our pass mark (0.2 eV and 25%, with differences under 50% off and 85% right in sign). RPBE met it. Trends between faces are barely tested. No measured case had a halogen, a precursor or a large ligand, or was on Mo or a silicide.", "In all 26 whole reactions that were checked against tabulated enthalpies (of metal halides, carbonyls and RuO₄), all four methods put the way from the gaseous precursor to the film too far uphill, by a mean 1.6 to 1.9 eV a molecule (47% to 57% of the mean size). Their spread doesn't show this error, and how it's shared among the steps is unknown.", "A random 162 steps were searched again on PET-MAD alone, about three times as hard and from another seed. In rev-vdW-DF2 its top was over 0.1 eV lower (about 14% of a typical barrier) in 24, and that much higher in 11. Only 10 of the lower ones were converged saddles that lead to the products, and those were at most 0.5 eV lower.", "As a test of the program alone, VASP made r²SCAN+rVV10 single points on the same structures for 1099 steps of smaller fragments without spin. Its barriers differed from our DFT code's by a mean 0.004 eV (0.6% of their mean size), and by at most 0.03."], "outcome": "The top is a saddle that was converged on DFT's forces, with a negative curvature along its mode. DFT relaxations from its two sides gave the structures before and after it. Those could stop at 0.05 eV/Å, so either may be a shelf and no true minimum.", "top_above_the_reactants_eV": {"rev-vdW-DF2": 1.08, "r²SCAN+rVV10": 1.16, "optB88-vdW": 1.16, "RPBE": 1.44, "range": "0.36 eV, 30% of their mean size (0.08 eV without RPBE)"}, "reaction_energy_eV": {"rev-vdW-DF2": 0.29, "r²SCAN+rVV10": 0.37, "optB88-vdW": 0.29, "RPBE": 0.0, "range": "0.37 eV, 156% of their mean size (0.08 eV without RPBE)", "signs": "too near zero to tell"}, "rates": {"about": "By transition-state theory, at kT/h over the highest in free energy of the top and the two sides, with no tunnelling, diffusion or count of equivalent paths. Where two fragments meet, a constant is per site, and is to be multiplied by both coverages. The adsorbate's atoms vibrate harmonically on a rigid slab, with imaginary modes and those under 50 cm⁻¹ raised to that, which understates the entropy of what is loosely bound.", "°C": [200, 300, 400], "forward": {"rev-vdW-DF2_zero_point_change_to_the_top_eV": -0.03, "rev-vdW-DF2_prefactor_over_the_top_at_300_°C_per_s": "2.6e+12", "log10_rate_constant_per_s": {"rev-vdW-DF2": [1.2, 3.2, 4.6], "r²SCAN+rVV10": [0.3, 2.5, 4.0], "optB88-vdW": [0.3, 2.5, 4.0], "RPBE": [-2.7, 0.0, 1.9], "range": [3.9, 3.2, 2.7], "range_without_RPBE": [0.9, 0.7, 0.6]}}, "backward": {"rev-vdW-DF2_zero_point_change_to_the_top_eV": -0.12, "rev-vdW-DF2_prefactor_over_the_top_at_300_°C_per_s": "1.1e+10", "log10_rate_constant_per_s": {"rev-vdW-DF2": [2.9, 4.1, 5.0], "r²SCAN+rVV10": [2.9, 4.2, 5.0], "optB88-vdW": [2.1, 3.5, 4.4], "RPBE": [-4.0, -1.6, 0.1], "range": [6.9, 5.8, 4.9], "range_without_RPBE": [0.8, 0.7, 0.6]}}}, "in_rev-vdW-DF2": {"apart": {"Mo((CH3)3CN)2(C2H5)Cl*": "Mo to 3 Mo; H to 1 Mo; N to 1 Mo (×2); Cl to 3 Mo", "H*": "H to 3 Mo", "Mo((CH3)3CN)2Cl*": "Mo to 4 Mo; N to 1 Mo; N to 2 Mo; Cl to 2 Mo", "C2H6*": "no bond to the slab"}, "along_the_path": {"before": {"eV_against_the_top_on_the_structures_mesh": -0.57, "parting_Mo1–C2_Å": 2.21, "forming_C2–H38_Å": 3.14, "bonded": "Mo to 4 Mo; C to 1 Mo; H to 1 Mo (×2); N to 2 Mo (×2); Cl to 1 Mo; H to 3 Mo"}, "top": {"eV_against_the_top_on_the_structures_mesh": 0.0, "parting_Mo1–C2_Å": 2.32, "forming_C2–H38_Å": 1.58, "bonded": "Mo to 4 Mo; H to 1 Mo (×3); N to 2 Mo (×2); Cl to 1 Mo"}, "after": {"eV_against_the_top_on_the_structures_mesh": -0.75, "parting_Mo1–C2_Å": 4.47, "forming_C2–H38_Å": 1.11, "bonded": "Mo to 4 Mo; N to 3 Mo; N to 2 Mo; Cl to 2 Mo"}}, "at_the_top": {"bonds_to_the_slab_Å": {"Mo1–Mo(s)": [2.45, 2.71, 3.05, 3.07], "H12–Mo(s)": [2.12], "N22–Mo(s)": [2.09, 2.37], "H33–Mo(s)": [2.13], "N36–Mo(s)": [2.09, 2.35], "Cl37–Mo(s)": [2.53], "H38–Mo(s)": [2.1]}, "own_bonds_Å": {"Mo1–C2": 2.32, "C2–C5": 1.52, "C9–C13": 1.53, "C13–C14": 1.53, "C13–C18": 1.54, "Mo1–N22": 2.02, "C13–N22": 1.51, "C23–C27": 1.53, "C27–C28": 1.54, "C27–C32": 1.53, "Mo1–N36": 2.03, "C27–N36": 1.5, "Mo1–Cl37": 2.68, "Mo1–H38": 1.9}, "bader_charge_e": -1.72, "bader_charges_e": {"Mo1": 1.12, "C2": -0.24, "C5": 0.02, "C9": -0.05, "C13": 0.33, "C14": 0.02, "C18": 0.01, "N22": -1.16, "C23": 0.01, "C27": 0.34, "C28": 0.0, "C32": -0.05, "N36": -1.19, "Cl37": -0.62}, "work_function_eV": {"clean": 4.84, "with_it": 3.76}, "d_band_centre_of_the_bonded_atoms_when_clean_eV": -0.2, "largest_move_of_a_slab_atom_Å": 0.26, "wavenumbers_cm-1": "881i 45 69 73 74 91 106 117 125 134 146 147 152 165 170 175 202 207 210 220 233 243 252 255 275 291 301 322 361 366 371 379 388 410 424 483 490 509 524 543 566 576 757 759 781 863 864 871 880 891 896 899 907 913 947 970 972 1001 1002 1006 1119 1122 1125 1175 1177 1194 1198 1209 1282 1283 1331 1341 1352 1355 1363 1367 1373 1377 1384 1394 1410 1413 1423 1425 1435 1438 1441 1448 1456 1489 1494 2568 2600 2814 2819 2821 2881 2939 2941 2942 2957 2957 2962 2964 2986 2991 2994 3000 3014 3021 3025 3028 3033 3061", "structure_Å": "Mo1 0.00 0.00 2.09; C2 0.15 -1.92 3.37; H3 1.23 -2.13 3.46; H4 -0.17 -1.24 4.19; C5 -0.64 -3.22 3.48; H6 -0.54 -3.66 4.48; H7 -1.72 -3.06 3.29; H8 -0.28 -3.97 2.75; C9 3.92 1.48 2.78; H10 4.58 1.70 3.64; H11 3.36 2.40 2.55; H12 4.66 1.23 1.97; C13 3.00 0.29 3.06; C14 3.87 -0.96 3.22; H15 3.27 -1.88 3.32; H16 4.54 -1.11 2.35; H17 4.52 -0.86 4.10; C18 2.31 0.56 4.41; H19 1.71 1.48 4.38; H20 3.07 0.70 5.19; H21 1.67 -0.28 4.72; N22 2.02 0.12 1.93; C23 0.46 3.76 3.27; H24 0.63 4.46 2.43; H25 1.39 3.18 3.39; H26 0.31 4.38 4.17; C27 -0.75 2.86 3.01; C28 -1.08 2.02 4.27; H29 -1.16 2.68 5.15; H30 -0.30 1.28 4.49; H31 -2.04 1.49 4.14; C32 -1.97 3.76 2.77; H33 -1.71 4.57 2.02; H34 -2.23 4.34 3.67; H35 -2.86 3.18 2.48; N36 -0.50 1.95 1.85; Cl37 -2.58 -0.57 2.51; H38 -0.04 -1.88 1.80; Mo(s) 1.21 1.60 0.26; Mo(s) 2.18 -0.95 0.15; Mo(s) -1.52 1.68 0.05; Mo(s) -0.62 -1.05 -0.04; Mo(s) 3.98 1.64 0.01; Mo(s) -2.45 4.25 0.05; Mo(s) -3.32 -0.93 0.12"}}, "notes": ["Whatever has over nine atoms other than H is in a wider cell than the rest. Each energy is taken against its own cell's clean slab."], "run_times": ["a search for a fragment's poses with the learned potential PET-MAD (137 atoms): 1,345 s on 16 vCPUs (Intel Xeon).", "a search for a step's saddles with the learned potential PET-MAD, 2 runs (138 atoms): 4,730 to 10,009 s each on 16 vCPUs (Intel Xeon).", "rev-vdW-DF2 search for a saddle and its ends in our DFT code, with the learned potential PET-MAD choosing the steps, 3 runs (138 atoms): 1,241 to 4,115 s each on 16 vCPUs (AMD EPYC, Intel Xeon).", "rev-vdW-DF2 relaxation of a slab in our DFT code (100 atoms): 112 s on 16 vCPUs (AMD EPYC).", "rev-vdW-DF2 single point on a slab in our DFT code, with a search for lower electronic states, 3 runs (100 to 138 atoms): 64 to 965 s each on 16 vCPUs (AMD EPYC).", "r²SCAN+rVV10 single point on a slab in our DFT code, with a search for lower electronic states, 2 runs (100 to 138 atoms): 253 to 503 s each on 16 vCPUs (AMD EPYC).", "optB88-vdW single point on a slab in our DFT code, with a search for lower electronic states, 2 runs (100 to 138 atoms): 78 to 171 s each on 16 vCPUs (AMD EPYC, Intel Xeon).", "RPBE single point on a slab in our DFT code, with a search for lower electronic states, 2 runs (100 to 138 atoms): 63 to 122 s each on 16 vCPUs (AMD EPYC, Intel Xeon).", "searches for saddles and their ends with a learned potential, and not DFT (138 atoms): 22 s on one shared H100.", "rev-vdW-DF2 force constants of an adsorbate by finite differences in our DFT code, 7 runs (138 atoms): 1,154 to 5,269 s each on 16 vCPUs (AMD EPYC, Intel Xeon)."]}